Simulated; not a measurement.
{"formula": "CaZnTeO5", "space_group": "C2/c", "property": "spin–orbit splittings at the band edges", "method": {"name": "r²SCAN with spin–orbit coupling", "program": "dft", "known_error": "In our tests on 11 semiconductors with no atom heavier than tellurium, r²SCAN's split-off energies were typically 5% under the measured ones (in Carrier and Wei, arXiv:cond-mat/0403409), while its gaps are usually too narrow, and its spin splittings have had only one test against measurement (Sakano et al., arXiv:1205.3005)."}, "notes": ["The bands, and so the gap, were made self-consistent with spin–orbit coupling, with no atom moved.", "The crystal has an inversion, which with time reversal keeps every level twofold, so no band's spins are split.", "The remaining notes are on the crystal's structure and ground state.", "The gap in r²SCAN is typically 20 to 30% too narrow, by our tests."], "values": {"r²SCAN_gap_without_the_coupling_eV": 2.65, "r²SCAN_gap_with_the_coupling_eV": 2.65, "valence_top_at": "Γ", "conduction_bottom_at": "Γ", "valence_spin_splitting_meV": 0, "valence_spin_splitting_coefficient_α_eV_Å": 0, "conduction_spin_splitting_meV": 0, "conduction_spin_splitting_coefficient_α_eV_Å": 0}, "structure": {"cell": {"a": 6.67, "b": 9.223, "c": 7.409, "beta": 114.56}, "sites": [["Ca", "4e", 0, 0.3312, 0.25], ["Zn", "4e", 0, 0.6903, 0.25], ["Te", "4a", 0, 0, 0], ["O", "4e", 0, 0.0707, 0.25], ["O", "8f", 0.0972, 0.1944, 0.5866], ["O", "8f", 0.1986, 0.4544, 0.9193]], "relaxed_in": "r²SCAN", "starting_structure": "a calculated one from the Alexandria database"}, "ground_state": {"method": "r²SCAN", "program": "dft", "energy_above_hull_meV_per_atom": 22, "magnetic_order": "none"}, "notes_on_the_results": {"notes": ["Without the coupling, neither edge is a threefold level that lies clear of the other bands, so no split-off energy is given."]}, "run_times": {"this_property": ["r²SCAN+SOC single point with band energies (16 atoms, 48 k-points, with a search for the band edges over many further k-points): 13 s on 16 vCPUs (AMD EPYC)."]}}